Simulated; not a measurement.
{"series": "Loss of I from InIₙ as a radical, in the gas", "what_changes": "the number of ligands, n", "about": "These values are gathered from the members' own records, and the series may have further members that aren't given here. A pair of members is compared in the methods that have both. The methods disagree on it if two put it in opposite orders, each by more than any stated margin, and it's otherwise too close to tell if one is within that margin. Signs are counted likewise. A percentage is null where the mean size is within the margin. Agreement between methods doesn't show that they're right.", "quantities": [{"quantity": "the reaction's enthalpy at 298 K, in kJ/mol", "methods_and_checks": ["Single points, in Gaussian bases, on PBE0-D3(BJ) structures, with shared vibrational and spin–orbit terms. CCSD(T) is in a triple-zeta basis, with MP2's correction to quadruple zeta. A member may never have been made. The check that follows covers only the members that are marked as within it. On 36 measured main-group bond enthalpies (nearly all to H, halogens or alkyls, and none of them to Ga or In), ωB97M-V is off by a mean of 10 kJ/mol (3.1%), and passes the marks that were set beforehand."], "members": [{"member": "InI3", "ωB97M-V": 238.6, "PBE0-D3(BJ)": 242.4, "r²SCAN-D4": 237.5, "ωB97M(2)": 253.2, "CCSD(T)": 247.1}, {"member": "InI2", "ωB97M-V": 88.5, "PBE0-D3(BJ)": 107.3, "r²SCAN-D4": 113.9, "ωB97M(2)": 94.9, "CCSD(T)": 85.9}, {"member": "InI", "note": "In has a degenerate ground state, whose spin–orbit lowering (about 19 kJ/mol to first order) is treated only roughly, and may be missed in part or wholly. Every method shares that error.", "ωB97M-V": 295.6, "PBE0-D3(BJ)": 309.9, "r²SCAN-D4": 311.1, "ωB97M(2)": 309.2, "CCSD(T)": 306.3}], "agreement": {"margin": 4.0, "all methods": {"on_each_member's_sign": {"agree": 3, "disagree": 0}, "on_each_pair's_order": {"agree": 3, "disagree": 0}}, "PBE0-D3(BJ) against ωB97M-V": {"on_each_member's_sign": {"agree": 3, "disagree": 0}, "on_each_pair's_order": {"agree": 3, "disagree": 0}, "mean_difference": 12.3, "mean_absolute_difference_as_percent_of_the_mean_size": 5.9, "mean_absolute_difference_in_changes_between_members_as_percent_of_their_mean_size": 7.2}, "r²SCAN-D4 against ωB97M-V": {"on_each_member's_sign": {"agree": 3, "disagree": 0}, "on_each_pair's_order": {"agree": 3, "disagree": 0}, "mean_difference": 13.3, "mean_absolute_difference_as_percent_of_the_mean_size": 6.7, "mean_absolute_difference_in_changes_between_members_as_percent_of_their_mean_size": 12.8}, "ωB97M(2) against ωB97M-V": {"on_each_member's_sign": {"agree": 3, "disagree": 0}, "on_each_pair's_order": {"agree": 3, "disagree": 0}, "mean_difference": 11.5, "mean_absolute_difference_as_percent_of_the_mean_size": 5.6, "mean_absolute_difference_in_changes_between_members_as_percent_of_their_mean_size": 4.0}, "CCSD(T) against ωB97M-V": {"on_each_member's_sign": {"agree": 3, "disagree": 0}, "on_each_pair's_order": {"agree": 3, "disagree": 0}, "mean_difference": 5.53, "mean_absolute_difference_as_percent_of_the_mean_size": 3.5, "mean_absolute_difference_in_changes_between_members_as_percent_of_their_mean_size": 6.4}}}, {"quantity": "the length of the bond that breaks, in Å", "methods_and_checks": ["Relaxed in PBE0-D3(BJ), in the DFT code. On 33 measured gas-phase bond lengths, PBE0-D3(BJ) is off by a mean of 0.009 Å (0.5%), and passes the marks that were set beforehand."], "members": [{"member": "InI3", "PBE0-D3(BJ)": 2.639}, {"member": "InI2", "PBE0-D3(BJ)": 2.712}, {"member": "InI", "PBE0-D3(BJ)": 2.774}]}]}